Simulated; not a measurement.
{"material": "Al0.67Sc0.33N with La on 16.7% of the cation sites, as a (0001) film at +2% biaxial strain", "wanted": "its permittivity, stiffness and piezoelectric constants", "series": ["Wurtzites with 8 La on cation sites, in a cell of 48 formula units, as a film at +2% strain: the host changes", "Al0.67Sc0.33N with 8 X on cation sites, in a cell of 48 formula units, as a film at +2% strain: the element X changes", "Al0.67Sc0.33N with n La on cation sites, in a cell of 48 formula units, as a film at +2% strain: the number n changes", "Al0.67Sc0.33N with 8 La on cation sites, in a cell of 48 formula units, as a film: the strain changes"], "method": "Plane-wave PAW DFT in our DFT code, at 0 K, in a neutral periodic cell of 48 formula units, Al24Sc16La8N48, with a smooth cutoff centred at 570 eV (510 in HSE06). Structures were searched with the learned potential PET-MAD, and relaxed on the forces of r²SCAN+rVV10. The cations are in one fixed quasi-random arrangement. The film is a bulk cell with no surfaces, whose plane is held at this strain from the same composition's stress-free wurtzite phase (positive is tensile). Its height is free. Values in r²SCAN, PBEsol and LDA are each relaxed again in that functional, on its own lattice. Gaps are between the last filled and the first empty level on four k-points that include Γ, after a search for lower electronic states, and HSE06's are on the r²SCAN+rVV10 structures. Optical permittivities and Born charges are by perturbation theory, on k-points that our DFT code refines. The ions' harmonic response, the stiffness and the Berry phases are by finite differences on the k-point (¼, ¼, ¼).", "definitions": "Permittivities are relative and at fixed strain, stiffnesses are at fixed field, and piezoelectric constants are the proper ones. All are those of one domain, with no part from moving walls, hopping defects or a change of phase. Axis 3 is c, from a cation to the anion that it bonds along c, and the tensors are averaged about it. d33f = e33/C33 and e31f = e31 − e33·C13/C33 are a clamped film's, kt² = e33²/(e33² + ε₀·ε33·C33), and the sound speed is the longitudinal one at open circuit. Stiffnesses are the slopes of the stress in the strained state, and C13 is that of σ3. The effective polar frequency is that at which one vibration with all the Born charges' strength would give the ions' part of the permittivity. The shifts are means along axis 3, for a field or a strain along it, and linearity is tested only there. Coordinations are Hoppe's effective ones.", "known_errors": ["Mean errors of r²SCAN+rVV10 against measurements at room temperature, with marks that were set beforehand: undoped wurtzites' stiffness, 5% on 15 values (mark 10%); undoped wurtzites' piezoelectric constants, 17% on 6 values (mark 20%); undoped wurtzites' static permittivity, 8% on 5 values (mark 15%); AlScN's stiffness, 5% on 14 values (mark 10%) and 8% on 6 changes with doping (mark 50%); AlScN's piezoelectric constants e, 10% on 11 values (mark 20%) and 22% on 2 changes with doping (mark 50%); AlScN's piezoelectric constants d, 13% on 7 values (mark 30%); d33 in wurtzite alloys other than AlScN, 57% on 4 values (mark 30%), which misses; their gain in d33, 37% on 6 changes with doping (mark 50%); AlN alloys' coupling, 36% on 7 values (mark 30%) and 65% on 2 changes with doping (mark 50%), which misses; AlN alloys' sound speed, 6% on 5 values (mark 7%) and 20% on 3 changes with doping (mark 50%); AlN alloys' static permittivity, 19% on 8 values (mark 20%); wurtzites' optical permittivity, 12% on 11 values (mark 10%) and 37% on 5 changes with doping (mark 50%), which misses.", "For AlN and its alloys alone, the sizes were off by these amounts: static permittivity −35 to +15% (9 values); constants e −13 to +24% (14 values); constants d −22 to +28% (9 values); coupling −4 to +94% (7 values); stiffness −16 to +14% (19 values); optical permittivity −6 to −3% (3 values).", "Most alloys' measured values are films' or resonators', and laboratories differ by up to about half, so that error may not all be the method's. Strained films, GaN's piezoelectric constants and hosts other than AlN, GaN and ZnO weren't checked against measurements.", "Against denser k-meshes, in three alloys, the semilocal permittivities, stiffnesses and e33 moved by 0.2% at most, and the shears' e by under 2%.", "In 8 polar cells VASP, along our DFT code's patterns of shifts, differed on average by 12.6% in the ions' part of ε33, 1.2% in e33 and 0.3% in C33.", "In 12 nitride alloys, the standard deviation between two or three quasi-random arrangements was 0 to 8% in e33, 1 to 12% in d33f and 0 to 5% in ε33."], "phases": {"wurtzite": {"static_permittivity_33": {"r²SCAN+rVV10": 17.77, "r²SCAN": 17.91, "PBEsol": 19.12, "LDA": 18.73}, "static_permittivity_11": {"r²SCAN+rVV10": 13.54, "r²SCAN": 13.58, "PBEsol": 14.18, "LDA": 14.01}, "optical_permittivity_33": {"r²SCAN+rVV10": 5.99, "r²SCAN": 5.95, "PBEsol": 6.66, "LDA": 6.64}, "optical_permittivity_11": {"r²SCAN+rVV10": 5.84, "r²SCAN": 5.8, "PBEsol": 6.42, "LDA": 6.42}, "e33_C_per_m2": {"r²SCAN+rVV10": 2.46, "r²SCAN": 2.38, "PBEsol": 2.68, "LDA": 2.78}, "e31_C_per_m2": {"r²SCAN+rVV10": -0.62, "r²SCAN": -0.6, "PBEsol": -0.63, "LDA": -0.66}, "e15_C_per_m2": {"r²SCAN+rVV10": -0.35, "r²SCAN": -0.32, "PBEsol": -0.34, "LDA": -0.38}, "d33f_pm_per_V": {"r²SCAN+rVV10": 13.78, "r²SCAN": 13.24, "PBEsol": 16.81, "LDA": 16.87}, "e31f_C_per_m2": {"r²SCAN+rVV10": -2.15, "r²SCAN": -2.05, "PBEsol": -2.48, "LDA": -2.6}, "thickness_coupling_kt2_percent": {"r²SCAN+rVV10": 17.7, "r²SCAN": 16.6, "PBEsol": 21.0, "LDA": 22.0}, "C33_GPa": {"r²SCAN+rVV10": 178, "r²SCAN": 180, "PBEsol": 159, "LDA": 165}, "C11_GPa": {"r²SCAN+rVV10": 201, "r²SCAN": 201, "PBEsol": 194, "LDA": 202}, "C12_GPa": {"r²SCAN+rVV10": 117, "r²SCAN": 114, "PBEsol": 117, "LDA": 124}, "C13_GPa": {"r²SCAN+rVV10": 111, "r²SCAN": 110, "PBEsol": 110, "LDA": 115}, "C44_GPa": {"r²SCAN+rVV10": 81, "r²SCAN": 81, "PBEsol": 78, "LDA": 81}, "sound_speed_along_c_km_per_s": {"r²SCAN+rVV10": 7.26, "r²SCAN": 7.26, "PBEsol": 6.98, "LDA": 7.05}, "gap_eV": {"r²SCAN+rVV10": 2.4, "r²SCAN": 2.42, "PBEsol": 2.02, "LDA": 2.03, "HSE06": 3.15}, "lattice_constants_A": {"r²SCAN+rVV10": [3.485, 5.037], "r²SCAN": [3.491, 5.054], "PBEsol": [3.488, 4.997], "LDA": [3.459, 4.947]}, "what_explains_them_in_r²SCAN+rVV10": {"c_over_a": 1.445, "mean_u": 0.4107, "least_and_most_buckling_of_a_column_A": [0.15, 0.66], "volume_per_cation_site_A3": 26.49, "density_g_per_cm3": 4.114, "by_element": {"Al": {"coordination": 3.9, "bond_A": 1.933, "bader_charge_e": 2.47, "born_charge_11_33_e": [2.69, 2.72], "shift_against_N_pm_per_MV_per_cm": 0.38, "shift_against_N_pm_per_percent_of_strain": 1.17}, "Sc": {"coordination": 4.1, "bond_A": 2.129, "bader_charge_e": 1.88, "born_charge_11_33_e": [3.05, 3.44], "shift_against_N_pm_per_MV_per_cm": 0.63, "shift_against_N_pm_per_percent_of_strain": 2.01}, "La": {"coordination": 4.3, "bond_A": 2.393, "bader_charge_e": 1.81, "born_charge_11_33_e": [3.88, 3.88], "shift_against_N_pm_per_MV_per_cm": 0.71, "shift_against_N_pm_per_percent_of_strain": 1.8}, "N": {"coordination": 3.4, "bond_A": 2.005, "bader_charge_e": -2.17, "born_charge_11_33_e": [-3.01, -3.16]}}, "mean_stress_in_the_plane_GPa": 3.8, "effective_polar_frequency_11_33_per_cm": [460, 390], "ions'_part_of_the_permittivity_33": {"linear": 11.78, "between fields of ±1 MV/cm": 11.74}, "with_the_ions_clamped": {"e33_C_per_m2": -0.49, "C33_GPa": 313}, "ions'_part_of_e33_C_per_m2": {"linear": 2.95, "between strains of ±0.5%": 2.96}}}}, "changes": {"from": "Al0.67Sc0.33N with La on 16.7% of the cation sites, as a (0001) film at 0% biaxial strain", "the wurtzite phase's static permittivity along c": {"r²SCAN+rVV10": 1.04, "r²SCAN": 1.07, "PBEsol": 1.3, "LDA": 1.23, "methods_agree_on_the_sign": "yes"}, "the wurtzite phase's e33, in C/m²": {"r²SCAN+rVV10": 0.37, "r²SCAN": 0.36, "PBEsol": 0.42, "LDA": 0.42, "methods_agree_on_the_sign": "yes"}, "the wurtzite phase's d33 with its plane clamped, in pm/V": {"r²SCAN+rVV10": 3.22, "r²SCAN": 3.13, "PBEsol": 4.2, "LDA": 4.18, "methods_agree_on_the_sign": "yes"}, "the wurtzite phase's thickness coupling kt², in %": {"r²SCAN+rVV10": 4.7, "r²SCAN": 4.6, "PBEsol": 5.7, "LDA": 5.8, "methods_agree_on_the_sign": "yes"}, "the wurtzite phase's C33, in GPa": {"r²SCAN+rVV10": -20, "r²SCAN": -20, "PBEsol": -20, "LDA": -21, "methods_agree_on_the_sign": "yes"}}, "r²SCAN+rVV10_structure_of_the_wurtzite_phase": {"cell_A": [[10.455, 0.0, 0.0], [0.0, 12.073, 0.0], [0.0, 0.0, 10.075]], "fractional_positions": {"Al": "0.0020 0.0073 0.0074; 0.1667 0.2352 0.0173; 0.9880 0.1467 0.2477; 0.9949 0.9967 0.5018; 0.9970 0.1452 0.7575; 0.1617 0.9307 0.2542; 0.0261 0.5051 0.5150; 0.0025 0.6783 0.7741; 0.1568 0.9253 0.7579; 0.3476 0.1623 0.2564; 0.5006 0.3989 0.2748; 0.5156 0.2465 0.4992; 0.3507 0.5006 0.0191; 0.4919 0.7585 0.0132; 0.4978 0.9273 0.2520; 0.4796 0.7606 0.4963; 0.4905 0.9180 0.7628; 0.8458 0.2365 0.0061; 0.6700 0.1736 0.2433; 0.8414 0.2290 0.5000; 0.6744 0.1554 0.7638; 0.8331 0.9292 0.2474; 0.6317 0.5054 0.4651; 0.8422 0.9251 0.7743", "Sc": "0.1797 0.4118 0.2268; 0.0072 0.4887 0.9972; 0.1692 0.7647 0.9837; 0.1560 0.7634 0.5144; 0.3247 0.0007 0.0031; 0.4921 0.2517 0.9857; 0.3330 0.9937 0.4871; 0.3308 0.1547 0.7400; 0.5063 0.4092 0.7066; 0.3341 0.6870 0.2375; 0.3428 0.5222 0.4739; 0.3312 0.6803 0.7490; 0.6649 0.0044 0.9901; 0.8517 0.3904 0.2798; 0.8287 0.7659 0.9917; 0.6469 0.6817 0.2369", "La": "0.1513 0.2481 0.4749; 0.1985 0.4129 0.7606; 0.0003 0.6728 0.2394; 0.6685 0.0170 0.5002; 0.8459 0.3950 0.7195; 0.6676 0.4771 0.0290; 0.8164 0.7482 0.5116; 0.6435 0.6613 0.7544", "N": "0.0001 0.9975 0.1936; 0.1675 0.2259 0.2113; 0.9697 0.1389 0.4327; 0.1759 0.4430 0.4473; 0.9969 0.9925 0.6971; 0.1486 0.2220 0.7069; 0.0039 0.1625 0.9523; 0.1906 0.4061 0.0035; 0.0006 0.4807 0.1985; 0.1791 0.7846 0.1884; 0.0056 0.6556 0.4739; 0.1492 0.9301 0.4432; 0.0212 0.5281 0.7160; 0.1532 0.7659 0.7320; 0.9999 0.6679 0.9695; 0.1504 0.9356 0.9441; 0.3338 0.0070 0.2165; 0.5011 0.2520 0.1978; 0.3709 0.1619 0.4469; 0.4919 0.3999 0.4623; 0.3271 0.9867 0.7074; 0.5225 0.2289 0.6928; 0.3210 0.1684 0.9501; 0.4763 0.4178 0.9237; 0.3690 0.5002 0.2103; 0.4909 0.7791 0.1959; 0.3229 0.6955 0.4480; 0.4947 0.9064 0.4368; 0.3616 0.5253 0.6785; 0.4829 0.7777 0.6851; 0.3451 0.6606 0.9672; 0.4878 0.9061 0.9494; 0.6608 0.0118 0.2133; 0.8384 0.2267 0.1918; 0.6765 0.2058 0.4271; 0.9083 0.3796 0.4781; 0.6630 0.9924 0.7474; 0.8331 0.1956 0.6855; 0.6787 0.1780 0.9496; 0.8535 0.3885 0.9593; 0.6685 0.4785 0.2718; 0.8088 0.7767 0.2068; 0.6122 0.6604 0.4483; 0.8528 0.9209 0.4344; 0.6680 0.4906 0.6501; 0.8460 0.7655 0.7566; 0.6488 0.6746 0.9970; 0.8465 0.9385 0.9598"}}, "run_times": ["one phase's search with PET-MAD, and its r²SCAN+rVV10 relaxations in our DFT code, 2 runs (96 atoms): 278 to 316 s each on 8 vCPUs (AMD EPYC).", "one phase's r²SCAN+rVV10 relaxations in our DFT code as a clamped film, with starts and steps from PET-MAD (96 atoms): 154 s on 8 vCPUs (AMD EPYC).", "r²SCAN+rVV10 relaxations and responses to fields and strains, for 1 phase, in our DFT code (96 atoms): 4,254 s on 16 vCPUs (Intel Xeon).", "the phases relaxed again in r²SCAN, in our DFT code, with steps from PET-MAD (96 atoms): 158 s on 8 vCPUs (AMD EPYC).", "r²SCAN relaxations and responses to fields and strains, for 1 phase, in our DFT code (96 atoms): 2,526 s on 16 vCPUs (Intel Xeon).", "the phases relaxed again in PBEsol, in our DFT code, with steps from PET-MAD (96 atoms): 125 s on 8 vCPUs (AMD EPYC).", "PBEsol relaxations and responses to fields and strains, for 1 phase, in our DFT code (96 atoms): 1,185 s on 16 vCPUs (Intel Xeon).", "the phases relaxed again in LDA, in our DFT code, with steps from PET-MAD (96 atoms): 72 s on 8 vCPUs (AMD EPYC).", "LDA relaxations and responses to fields and strains, for 1 phase, in our DFT code (96 atoms): 1,030 s on 16 vCPUs (Intel Xeon).", "HSE06 single points in our DFT code, with a search for lower electronic states (96 atoms): 226 s on 16 vCPUs (Intel Xeon)."]}